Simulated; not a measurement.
{"formula": "TiPt5Zn2", "space_group": "I4/mmm", "property": "orbital make-up of the electronic states", "method": {"name": "r²SCAN, with Löwdin's projections of the states", "program": "our DFT code", "known_error": "In our tests on 61 crystals, our DFT code and VASP agreed within 0.05 eV on a centre and 1 point on a share nine times in ten, but another choice of orbitals often changes a share by 10 to 60% of itself, and typically moves a centre by 0.1 eV, or by 0.3 for an early metal's d and 0.7 for a metal's p."}, "notes": ["Our DFT code projects the states on free atoms' orbitals, made orthogonal by Löwdin's method, and our own script averages over energy, so counts and shares are approximate.", "A shell's centre is the mean energy of the middle 80% of its filled states, over all its element's atoms, and its marks are the means around their 10% and 90% points. Its count includes its share of the bonds, so a formally empty shell has one too.", "In our tests against measurement (in arXiv:1505.05245 and arXiv:2007.11150), r²SCAN put the d states of Zn and Cd 1.6 to 3.2 eV too high.", "Energies are from the Fermi level, and states are counted down to −12 eV, or −17 for Ti 3d and Zn 3d. A shell may have gaps between its marks, so its centre is a mean and needn't be a level. Weight in a distant band can pull a mark far out, and the centre too.", "Densities of states are of both spins, and are converged to about 5%, except beside narrow peaks and in dips. Those at the Fermi level are averaged over about 0.1 eV, so beside a steep edge they take in its tail.", "The rest of the states lies in shells that aren't named, such as most elements' outer s, or in no orbital, as between the atoms. Most metals' empty p shells aren't projected on, so their neighbours' counts and shares take in part of that weight.", "These states are calculated without spin–orbit coupling, which would split Pt 5d."], "values": {"filled_shells": {"Ti 3d": {"electrons_per_atom": 2.7, "centre_eV": -2.94, "lower_mark_eV": -5.8, "upper_mark_eV": -0.6}, "Pt 5d": {"electrons_per_atom": 9.1, "centre_eV": -3.54, "lower_mark_eV": -6.0, "upper_mark_eV": -1.2}, "Zn 3d": {"electrons_per_atom": 10.0, "centre_eV": -7.35, "lower_mark_eV": -7.8, "upper_mark_eV": -6.1}}, "states_at_the_fermi_level_per_eV_per_atom": 0.5, "mean_states_per_eV_per_atom_in_ranges_from_the_fermi_level": {"−1.5 to 0 eV": 0.61, "−0.3 to 0 eV": 0.6, "0 to 0.3 eV": 0.4, "0 to 1.5 eV": 0.57}, "shares_at_the_fermi_level_percent": {"Pt 5d": 56, "Ti 3d": 16, "Zn 3d": 1, "the rest": 27}, "states_at_the_fermi_level_per_eV_per_atom_of_its_element": {"Ti 3d": 0.66, "Pt 5d": 0.45, "Zn 3d": 0.014}}, "structure": {"cell": {"a": 3.963, "c": 14.925}, "sites": [["Ti", "2a", 0, 0, 0], ["Pt", "2b", 0, 0, 0.5], ["Pt", "8g", 0, 0.5, 0.1298], ["Zn", "4e", 0, 0, 0.2527]], "relaxed_in": "r²SCAN", "starting_structure": "a calculated one from the Alexandria database"}, "ground_state": {"method": "r²SCAN", "program": "our DFT code", "energy_above_hull_meV_per_atom": 30, "magnetic_order": "none"}, "notes_on_the_results": {"notes": ["Within 1.5 eV of the Fermi level the density of states, per eV and atom and averaged over about 0.1 eV, is highest (1.60) at the upper end of that range. Within 1.5 eV of the Fermi level it is lowest (0.25) at +0.65 eV."]}, "run_times": {"this_property": ["Our DFT code, r²SCAN single point with density of states (8 atoms, 9×9×9 k-mesh, 17×17×17 k-mesh for the density of states): 22 s on 16 vCPUs (AMD EPYC)."]}}